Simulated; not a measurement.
{"formula": "YRuRhGe2", "space_group": "I-4m2", "property": "band gap", "method": {"name": "HSE06, without phonons or spin–orbit coupling", "program": "dft", "known_error": "In our tests HSE06 closed several narrow gaps, of up to 0.3 eV, and an optical one of 0.75 eV. A zero can also be false where the real crystal has a lower symmetry."}, "structure": {"cell": {"a": 4.175, "c": 10.04}, "sites": [["Y", "2a", 0, 0, 0], ["Ru", "2c", 0, 0.5, 0.25], ["Rh", "2d", 0, 0.5, 0.75], ["Ge", "4e", 0, 0, 0.3734]], "relaxed_in": "r²SCAN", "starting_structure": "a calculated one from the Open Quantum Materials Database"}, "values": {"band_gap_eV": 0.0}, "ground_state": {"method": "r²SCAN", "program": "dft", "energy_above_hull_meV_per_atom": 0, "band_gap_eV": 0.0, "magnetic_order": "none"}, "run_times": {"this_property": ["HSE06 single point with band energies (5 atoms, 243 k-points, bands at 7 k-points): 2.0 min on 16 vCPUs (AMD EPYC)."]}}